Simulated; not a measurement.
{"formula": "ScPd2Sb", "space_group": "I4/mmm", "property": "orbital make-up of the electronic states", "method": {"name": "r²SCAN, with Löwdin's projections of the states", "program": "our DFT code", "known_error": "In our tests on 61 crystals, our DFT code and VASP agreed within 0.05 eV on a centre and 1 point on a share nine times in ten, but another choice of orbitals often changes a share by 10 to 60% of itself, and typically moves a centre by 0.1 eV, or by 0.3 for an early metal's d and 0.7 for a metal's p."}, "notes": ["Our DFT code projects the states on free atoms' orbitals, made orthogonal by Löwdin's method, and our own script averages over energy, so counts and shares are approximate.", "A shell's centre is the mean energy of the middle 80% of its filled states, over all its element's atoms, and its marks are the means around their 10% and 90% points. Its count includes its share of the bonds, so a formally empty shell has one too.", "Energies are from the Fermi level, and states are counted down to −12 eV, or −17 for Sc 3d, Sb 5s and Sb 5p. A shell may have gaps between its marks, so its centre is a mean and needn't be a level. Weight in a distant band can pull a mark far out, and the centre too.", "Densities of states are of both spins, and are converged to about 5%, except beside narrow peaks and in dips. Those at the Fermi level are averaged over about 0.1 eV, so beside a steep edge they take in its tail.", "The rest of the states lies in shells that aren't named, such as most elements' outer s, or in no orbital, as between the atoms. Most metals' empty p shells aren't projected on, so their neighbours' counts and shares take in part of that weight.", "The d shell of Sc is wide enough to take in part of the neighbours' states, so its weight in the filled states and at the Fermi level can be too high.", "These states are calculated without spin–orbit coupling, which would split Sb 5p."], "values": {"filled_shells": {"Sc 3d": {"electrons_per_atom": 1.8, "centre_eV": -2.92, "lower_mark_eV": -6.4, "upper_mark_eV": -0.7}, "Pd 4d": {"electrons_per_atom": 9.4, "centre_eV": -3.57, "lower_mark_eV": -5.2, "upper_mark_eV": -2.0}, "Sb 5s": {"electrons_per_atom": 1.5, "centre_eV": -10.51, "lower_mark_eV": -11.3, "upper_mark_eV": -4.6}, "Sb 5p": {"electrons_per_atom": 3.7, "centre_eV": -4.13, "lower_mark_eV": -6.3, "upper_mark_eV": -0.9}}, "states_at_the_fermi_level_per_eV_per_atom": 0.19, "mean_states_per_eV_per_atom_in_ranges_from_the_fermi_level": {"−1.5 to 0 eV": 0.48, "−0.3 to 0 eV": 0.13, "0 to 0.3 eV": 0.26, "0 to 1.5 eV": 0.57}, "shares_at_the_fermi_level_percent": {"Sc 3d": 44, "Pd 4d": 25, "Sb 5p": 8, "Sb 5s": 5, "the rest": 18}, "states_at_the_fermi_level_per_eV_per_atom_of_its_element": {"Sc 3d": 0.33, "Pd 4d": 0.094, "Sb 5s": 0.04, "Sb 5p": 0.06}}, "structure": {"cell": {"a": 4.313, "c": 7.613}, "sites": [["Sc", "2a", 0, 0, 0], ["Pd", "4d", 0, 0.5, 0.25], ["Sb", "2b", 0, 0, 0.5]], "relaxed_in": "r²SCAN", "starting_structure": "a calculated one from the Alexandria database"}, "ground_state": {"method": "r²SCAN", "program": "our DFT code", "energy_above_hull_meV_per_atom": 91, "magnetic_order": "none"}, "notes_on_the_results": {"notes": ["Within 1.5 eV of the Fermi level the density of states, per eV and atom and averaged over about 0.1 eV, is highest (1.25) at −0.95 eV. It stays above half of that from −1.13 to −0.73 eV. Within 1.5 eV of the Fermi level it is lowest (0.12) at −0.15 eV."]}, "run_times": {"this_property": ["Our DFT code, r²SCAN single point with density of states (4 atoms, 10×10×10 k-mesh, 18×18×18 k-mesh for the density of states): 39 s on 4 vCPUs (Intel Xeon)."]}}